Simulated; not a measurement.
{"material": "amorphous SiO₂/largely crystalline HfO₂ with an oxide layer of Ge", "family": "dipole layers between amorphous silica and largely crystalline hafnia", "design": {"dopant": "Ge", "codopant": null, "share": 50}, "added_cations_1e14_per_cm2": {"Ge": 7.26}, "method": "Learned potentials made this structure. NEP89 quenched the two films, and PET-MAD relaxed them, and then, with every mass set to 25 u, melted the middle of the stack at 5000 K, held it at 3200 K for 4.5 ps, cooled it to 1400 K in 9 ps and then to 100 K, and relaxed it. r²SCAN at 500 eV (PAW, Γ point, dipole correction) then relaxed it for up to 12 steps, towards 0.12 eV/Å. Atoms tagged 0 stayed where the potentials put them, and those tagged 2 moved as one body. The undoped stacks' and crystalline oxides' values were calculated beforehand in the DFT code, with the same PAW files. A threshold shift is the vacuum step of a blank, which is the same stack with a layer of HfO₂, less this stack's.", "check_against_measurements": "This method missed its check: for six elements, differences between mean shifts were 0.32 V off, where 0.25 was allowed and predicting no change gives 0.44. That supports a large change's direction, and not its size. The other quantities are unchecked. No measured shift was compared for Ge.", "limits": "There is no silicon channel, gate metal or fixed charge, and the layer was put at the interface by hand. The potentials have no explicit long-range electrostatics. PET-MAD's energies favour large dipoles more than r²SCAN's do, so it probably exaggerates differences between layers. The slab's free faces can set its gap. The melt's height is fixed by an assumed volume for each oxide, which the added thickness mostly repeats.", "note": "This is one small glass. Its step scatters from glass to glass by 0.6 to 1.2 V, depending on the layer, so only the mean of many is a prediction. A state's shares are as the DFT code divides it among the atoms, and another division would give other shares.", "zero_of_the_shifts": "The blank only adds HfO₂ to HfO₂, which should shift nothing, yet its vacuum step lies 0.26 ± 0.05 V from that of the stack with no layer, for an unknown cause. So the zero of these shifts is unsure by about that much, and those from the blank were mostly more negative than the measured ones.", "threshold_shift_of_all_cells_V": {"mean": 0.011, "standard_error": 0.078, "cells": 122, "mean_from_the_stack_with_no_layer": 0.277}, "r2SCAN": {"vacuum_step_hafnia_less_silica_eV": -2.409, "slab_gap_eV": 3.8, "highest_filled_state_shares": {"O": 0.95, "Si": 0.0, "Hf": 0.04, "Ge": 0.01}, "lowest_empty_state_shares": {"O": 0.53, "Si": 0.0, "Hf": 0.18, "Ge": 0.29}, "threshold_shift_V": 0.838, "largest_force_left_eV_per_angstrom": 0.107, "dopants": {"Ge": {"effective_coordination_number": 4.16, "oxygen_bond_angstrom": 1.777, "share_of_its_oxygens_on_Si": 0.12, "share_of_its_oxygens_on_Hf": 0.73}}, "Si_O_Si_bridges": 46, "oxygens_on_one_Si": 4, "O_O_bonds": 0}, "structure_from_the_learned_potentials": {"cell_angstrom": [10.5, 10.5, 29.0], "elements": "O Si Si O O Si Si O O Si O O O O O O Si Si O O O O O Si O O O O O Si O O Si Si Si O O O O O Si O Si O O Si O Si O O O O O O Si Si Si O Si O Si O O O O O Si Si Si O O O O O O O Hf O O Hf Hf O Hf O Hf O O Hf O O O Hf O O Hf O Hf O O Hf O O O O Hf O O O Hf Hf O O O Hf O Hf O Hf O O O Hf O Hf O Hf O O O Hf O O Hf O O Hf O Hf O O O Hf O O O Ge Ge Ge Ge O O Ge Ge O O O O O O Ge O O O O O Ge O O", "tags": "011101101001001000001100111100000101100011010011010001100011010011011000122121121211212112122221111211222212211222212111211221121211122122112122111111111111111111111111", "positions_angstrom": [[3.617, 1.126, 7.287], [10.189, 0.765, 11.587], [7.363, 0.552, 11.526], [7.613, 0.676, 9.911], [2.63, 7.328, 5.46], [7.003, 5.945, 11.759], [3.225, 1.941, 11.294], [6.095, 4.151, 5.697], [7.476, 6.312, 13.286], [1.507, 3.139, 6.083], [9.418, 0.23, 5.914], [1.876, 8.291, 9.85], [2.141, 4.634, 5.844], [0.182, 6.115, 5.906], [6.251, 2.916, 9.992], [10.441, 2.784, 5.75], [6.279, 2.517, 5.887], [1.749, 6.162, 6.236], [7.219, 9.412, 6.766], [8.988, 1.961, 7.837], [2.02, 2.997, 11.461], [8.794, 0.129, 12.146], [2.459, 2.173, 5.186], [8.832, 9.543, 6.866], [6.365, 4.507, 12.058], [4.273, 8.827, 10.645], [3.514, 0.486, 11.997], [1.768, 7.798, 12.516], [9.32, 8.074, 6.47], [2.61, 7.685, 8.556], [4.846, 8.746, 6.227], [6.202, 2.205, 7.486], [6.778, 5.261, 6.688], [4.562, 9.727, 11.96], [9.443, 6.507, 6.842], [10.174, 1.21, 10.024], [6.967, 1.956, 12.219], [1.699, 2.822, 7.678], [9.465, 6.393, 8.473], [7.808, 2.2, 5.436], [0.997, 8.387, 11.202], [5.843, 6.81, 11.003], [3.26, 8.761, 6.003], [0.007, 4.646, 10.554], [5.09, 1.649, 5.171], [9.194, 1.832, 6.212], [3.081, 1.528, 9.735], [0.591, 3.686, 11.8], [9.324, 9.931, 8.365], [8.205, 5.854, 10.705], [3.969, 6.852, 8.869], [2.619, 8.9, 7.481], [6.53, 4.688, 8.187], [0.673, 9.953, 11.606], [6.008, 3.055, 11.566], [3.077, 2.262, 8.314], [6.088, 8.315, 7.133], [6.265, 6.781, 6.643], [9.687, 6.039, 10.101], [10.324, 2.27, 12.247], [3.602, 1.123, 5.656], [4.461, 2.812, 11.819], [8.343, 5.433, 6.343], [1.749, 6.509, 7.844], [6.147, 10.064, 11.88], [10.275, 7.363, 10.864], [5.746, 3.326, 8.564], [8.973, 0.862, 9.028], [5.053, 7.643, 9.87], [5.972, 8.356, 8.766], [3.092, 10.142, 5.153], [4.138, 3.494, 8.414], [8.267, 5.617, 15.979], [0.235, 7.884, 21.823], [0.283, 9.635, 23.778], [9.637, 7.016, 17.892], [1.649, 9.633, 22.303], [2.803, 7.004, 14.91], [3.412, 10.263, 17.105], [6.898, 2.627, 22.322], [8.811, 7.625, 19.66], [5.487, 0.882, 21.833], [5.306, 4.585, 19.514], [3.603, 1.551, 19.209], [9.49, 4.378, 23.414], [5.926, 4.39, 14.89], [8.342, 9.631, 23.843], [10.019, 4.091, 19.804], [8.646, 4.424, 18.228], [8.009, 4.376, 22.035], [3.093, 3.931, 14.222], [6.898, 6.128, 22.321], [3.085, 9.632, 23.838], [8.344, 6.131, 23.843], [1.649, 2.632, 22.3], [5.807, 3.813, 17.745], [5.682, 7.92, 19.728], [0.091, 4.045, 15.799], [2.651, 2.328, 16.507], [6.901, 9.629, 22.317], [6.669, 9.652, 20.283], [1.668, 9.89, 19.96], [5.528, 2.627, 23.794], [5.482, 4.376, 21.835], [1.648, 6.134, 22.303], [2.764, 7.884, 22.019], [6.825, 6.247, 20.237], [8.013, 7.879, 22.03], [9.488, 7.88, 23.413], [2.27, 2.914, 18.414], [5.608, 7.001, 16.177], [5.484, 7.872, 21.835], [8.343, 2.626, 23.847], [9.49, 0.88, 23.412], [5.529, 6.125, 23.794], [1.475, 0.601, 16.037], [0.233, 4.382, 21.822], [10.464, 0.688, 19.667], [3.468, 4.181, 19.404], [6.154, 0.949, 17.946], [0.285, 2.633, 23.779], [4.351, 3.485, 15.635], [1.1, 2.652, 20.173], [4.231, 4.381, 23.416], [5.528, 9.629, 23.784], [1.663, 5.132, 14.734], [0.672, 4.499, 18.242], [2.766, 0.881, 22.017], [6.384, 2.668, 20.076], [4.231, 7.88, 23.416], [4.682, 6.475, 18.739], [9.488, 9.462, 19.627], [7.504, 2.702, 18.076], [2.762, 4.385, 22.019], [0.284, 6.131, 23.78], [5.287, 0.839, 19.787], [0.237, 0.887, 21.821], [4.233, 0.88, 23.414], [0.924, 1.19, 17.995], [9.037, 2.195, 19.467], [8.015, 0.879, 22.027], [3.761, 6.774, 16.867], [3.086, 2.632, 23.83], [3.086, 6.134, 23.835], [9.696, 6.017, 20.265], [9.771, 5.267, 16.981], [9.481, 2.76, 15.138], [6.896, 8.123, 16.499], [2.712, 8.44, 13.856], [0.311, 6.507, 15.855], [6.024, 9.557, 15.99], [7.504, 5.001, 14.522], [10.037, 8.018, 16.445], [2.502, 7.899, 17.939], [4.305, 9.415, 19.491], [8.366, 2.27, 16.394], [4.996, 1.594, 15.44], [2.126, 9.872, 14.602], [0.091, 1.462, 14.918], [2.756, 9.461, 18.649], [0.42, 9.444, 16.719], [8.456, 8.386, 15.746], [3.114, 4.958, 16.606], [7.155, 8.023, 18.277], [0.719, 4.691, 13.069], [5.098, 0.361, 16.602], [4.32, 8.818, 13.279], [8.542, 3.654, 13.962]]}, "structure_after_r2SCAN": {"cell_angstrom": [10.5, 10.5, 29.0], "elements": "O Si Si O O Si Si O O Si O O O O O O Si Si O O O O O Si O O O O O Si O O Si Si Si O O O O O Si O Si O O Si O Si O O O O O O Si Si Si O Si O Si O O O O O Si Si Si O O O O O O O Hf O O Hf Hf O Hf O Hf O O Hf O O O Hf O O Hf O Hf O O Hf O O O O Hf O O O Hf Hf O O O Hf O Hf O Hf O O O Hf O Hf O Hf O O O Hf O O Hf O O Hf O Hf O O O Hf O O O Ge Ge Ge Ge O O Ge Ge O O O O O O Ge O O O O O Ge O O", "tags": "011101101001001000001100111100000101100011010011010001100011010011011000122121121211212112122221111211222212211222212111211221121211122122112122111111111111111111111111", "positions_angstrom": [[3.617, 1.126, 7.287], [10.12, 0.776, 11.584], [7.306, 0.58, 11.515], [7.579, 0.682, 9.902], [2.63, 7.328, 5.46], [6.929, 5.994, 11.726], [3.158, 1.993, 11.302], [6.095, 4.151, 5.697], [7.359, 6.426, 13.243], [1.507, 3.139, 6.083], [9.418, 0.23, 5.914], [1.837, 8.264, 9.848], [2.141, 4.634, 5.844], [0.182, 6.115, 5.906], [6.217, 2.913, 10.001], [10.441, 2.784, 5.75], [6.279, 2.517, 5.887], [1.749, 6.162, 6.236], [7.219, 9.412, 6.766], [8.988, 1.961, 7.837], [1.95, 3.039, 11.49], [8.728, 0.137, 12.146], [2.459, 2.173, 5.186], [8.832, 9.543, 6.866], [6.317, 4.544, 12.039], [4.229, 8.892, 10.598], [3.427, 0.53, 11.998], [1.66, 7.828, 12.512], [9.32, 8.074, 6.47], [2.61, 7.685, 8.556], [4.846, 8.746, 6.227], [6.202, 2.205, 7.486], [6.778, 5.261, 6.688], [4.483, 9.783, 11.929], [9.443, 6.507, 6.842], [10.122, 1.229, 10.031], [6.932, 1.99, 12.215], [1.699, 2.822, 7.678], [9.465, 6.393, 8.473], [7.808, 2.2, 5.436], [0.92, 8.395, 11.168], [5.762, 6.855, 11.008], [3.26, 8.761, 6.003], [-0.077, 4.644, 10.535], [5.09, 1.649, 5.171], [9.194, 1.832, 6.212], [3.037, 1.568, 9.75], [0.495, 3.699, 11.786], [9.324, 9.931, 8.365], [8.133, 5.89, 10.682], [3.969, 6.852, 8.869], [2.619, 8.9, 7.481], [6.53, 4.688, 8.187], [0.602, 9.958, 11.579], [5.962, 3.084, 11.565], [3.077, 2.262, 8.314], [6.088, 8.315, 7.133], [6.265, 6.781, 6.643], [9.625, 6.043, 10.088], [10.242, 2.283, 12.241], [3.602, 1.123, 5.656], [4.41, 2.847, 11.826], [8.343, 5.433, 6.343], [1.749, 6.509, 7.844], [6.065, 10.12, 11.868], [10.202, 7.369, 10.857], [5.746, 3.326, 8.564], [8.943, 0.861, 9.02], [5.018, 7.686, 9.857], [5.972, 8.356, 8.766], [3.092, 10.142, 5.153], [4.138, 3.494, 8.414], [8.068, 5.792, 15.931], [-0.032, 8.038, 21.752], [0.016, 9.789, 23.706], [9.443, 7.206, 17.834], [1.382, 9.787, 22.232], [2.625, 7.148, 14.893], [3.216, 10.456, 17.045], [6.631, 2.78, 22.25], [8.598, 7.805, 19.592], [5.22, 1.035, 21.762], [5.094, 4.745, 19.45], [3.385, 1.709, 19.144], [9.223, 4.532, 23.342], [5.762, 4.535, 14.841], [8.075, 9.785, 23.772], [9.797, 4.26, 19.725], [8.436, 4.59, 18.153], [7.742, 4.53, 21.963], [2.928, 4.112, 14.164], [6.631, 6.282, 22.25], [2.818, 9.785, 23.766], [8.077, 6.285, 23.772], [1.382, 2.786, 22.229], [5.603, 3.975, 17.687], [5.451, 8.072, 19.652], [-0.107, 4.217, 15.77], [2.481, 2.496, 16.451], [6.634, 9.782, 22.246], [6.444, 9.8, 20.215], [1.45, 10.056, 19.888], [5.261, 2.781, 23.722], [5.216, 4.53, 21.764], [1.381, 6.287, 22.232], [2.497, 8.038, 21.948], [6.565, 6.395, 20.177], [7.746, 8.033, 21.958], [9.221, 8.034, 23.342], [2.068, 3.096, 18.341], [5.397, 7.15, 16.143], [5.217, 8.026, 21.763], [8.076, 2.78, 23.775], [9.223, 1.034, 23.341], [5.262, 6.279, 23.722], [1.316, 0.756, 15.962], [-0.034, 4.536, 21.75], [10.251, 0.864, 19.576], [3.261, 4.338, 19.366], [5.94, 1.122, 17.87], [0.018, 2.787, 23.707], [4.171, 3.649, 15.574], [0.874, 2.815, 20.099], [3.964, 4.535, 23.344], [5.26, 9.783, 23.713], [1.479, 5.287, 14.671], [0.473, 4.7, 18.201], [2.5, 1.035, 21.946], [6.158, 2.825, 20.012], [3.964, 8.034, 23.344], [4.43, 6.631, 18.698], [9.276, 9.647, 19.544], [7.305, 2.866, 18.001], [2.495, 4.539, 21.948], [0.017, 6.285, 23.708], [5.068, 1.001, 19.708], [-0.03, 1.04, 21.75], [3.966, 1.034, 23.342], [0.729, 1.361, 17.909], [8.817, 2.358, 19.396], [7.748, 1.033, 21.955], [3.548, 6.916, 16.824], [2.819, 2.786, 23.758], [2.819, 6.288, 23.763], [9.436, 6.173, 20.197], [9.573, 5.459, 16.922], [9.308, 2.914, 15.097], [6.696, 8.265, 16.43], [2.578, 8.565, 13.816], [0.109, 6.688, 15.784], [5.812, 9.702, 15.944], [7.34, 5.137, 14.476], [9.846, 8.197, 16.373], [2.292, 8.088, 17.852], [4.092, 9.578, 19.406], [8.178, 2.418, 16.336], [4.799, 1.748, 15.349], [1.982, 10.008, 14.539], [-0.06, 1.641, 14.871], [2.541, 9.644, 18.57], [0.215, 9.632, 16.639], [8.255, 8.572, 15.7], [2.923, 5.092, 16.568], [6.936, 8.175, 18.215], [0.549, 4.723, 13.046], [4.898, 0.525, 16.519], [4.199, 8.88, 13.246], [8.376, 3.794, 13.916]]}, "run_times": ["melt and quench of 2 cells with the learned potential PET-MAD, 64 runs (168 atoms): 2,081 to 5,471 s each on 4 vCPUs (AMD EPYC, Intel Xeon).", "r²SCAN relaxation, 127 runs (168 atoms): 105 to 749 s each on 16 vCPUs (AMD EPYC, Intel Xeon).", "HSE06 single point, 4 runs (168 atoms): 431 to 1,491 s each on 16 vCPUs (AMD EPYC, Intel Xeon)."]}